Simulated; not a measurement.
{"formula": "CoBe3", "space_group": "I4/mmm", "property": "magnetic ground state among collinear orders", "method": {"name": "r²SCAN", "program": "dft", "known_error": "On metals of V to Ni other than oxides and halides in our tests, it told rightly whether a magnet has a net moment or is an antiferromagnet in 82 of 96, made strong magnets' net moments 14% too large on average, and gave moments to 13 of 22 that have no magnetic order. Its competing phases and elements may have used any of our builds. Put on one zero, their energies agreed within 0.13 meV per atom in nine of ten, but about one magnetic run in fifty ended in another state."}, "notes": ["The moments are spins alone, and a site's is that within a sphere whose radius is about 0.4 of its atom's shortest bond.", "The polarisation is averaged over about 0.1 eV.", "In our tests r²SCAN made most magnetic metals' net moments too large, a few by over half. A weak moment can be several times too large, and even a large one may not be real."], "caution": "Some of these results are doubtful; see the notes after them.", "values": {"magnetic_order": "ferromagnetic", "kind_of_order_is_decided_in_this_method": true, "net_moment_μB_per_formula_unit": 1.0, "magnetisation_T": 0.35, "site_moments_μB": {"Co": 1.07}, "spin_polarisation_at_fermi_level_percent": 99, "whole_band_gap_of_the_insulating_spin_eV": 0.53, "list_of_orders": [{"order": "parallel spins", "energy_meV_per_magnetic_atom": 0}, {"order": "spins opposed in none of the Co–Co pairs at 3.09 Å and all at 4.12 Å", "energy_meV_per_magnetic_atom": 12.5}, {"order": "spins opposed in 1/4 of the Co–Co pairs at 3.09 Å and 1/4 at 4.12 Å", "energy_meV_per_magnetic_atom": 42}, {"order": "spins opposed in half of the Co–Co pairs at 3.09 Å and 3/4 at 4.12 Å", "energy_meV_per_magnetic_atom": 59}, {"order": "spins opposed in all of the Co–Co pairs at 3.09 Å and half at 4.12 Å (0.5 μB on Co)", "energy_meV_per_magnetic_atom": 158}]}, "structure": {"cell": {"a": 3.087, "c": 6.984}, "sites": [["Co", "2a", 0, 0, 0], ["Be", "2b", 0, 0, 0.5], ["Be", "4d", 0, 0.5, 0.25]], "relaxed_in": "r²SCAN", "starting_structure": "a calculated one from the Materials Project"}, "ground_state": {"method": "r²SCAN", "program": "dft", "energy_above_hull_meV_per_atom": 0}, "notes_on_the_results": {"notes": ["By their coarse meshes of k-points, the list's energies can be several meV off.", "This is the lowest state found from nine collinear starts. The list's distances and energies, per Co, are from rougher runs with fewer k-points, on the structure relaxed from parallel spins. With the two compared states relaxed and with the full k-points, the best other state lies 13.3 meV per Co higher. The list leaves out further states, from +59 up.", "It is a half-metal, with its gap in the minority spin."]}}